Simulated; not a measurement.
{"formula": "C9H14O3", "space_group": "P-1", "property": "band gap", "method": {"name": "HSE06, without phonons or spin–orbit coupling, but for the values that name the coupling", "program": "dft", "known_error": "In our tests on crystals of molecules or rare-gas atoms, HSE06's gap was 2 to 4.6 eV narrower than our G₀W₀'s and 3.8 narrower than one measured band gap, though 0.3 above one edge of absorption."}, "notes": ["Coordinates of k are in the reciprocal axes of the conventional cell."], "structure": {"cell": {"a": 7.369, "b": 8.126, "c": 8.149, "alpha": 88.25, "beta": 80.36, "gamma": 67.51}, "sites": [["C", "2i", 0.0022, 0.474, 0.1694], ["C", "2i", 0.0775, 0.8355, 0.4156], ["C", "2i", 0.1083, 0.1093, 0.4826], ["C", "2i", 0.1404, 0.3747, 0.884], ["C", "2i", 0.1431, 0.3488, 0.0532], ["C", "2i", 0.186, 0.9441, 0.398], ["C", "2i", 0.2831, 0.7922, 0.9787], ["C", "2i", 0.3482, 0.7874, 0.7918], ["C", "2i", 0.4754, 0.6018, 0.7199], ["H", "2i", 0.0036, 0.4527, 0.3014], ["H", "2i", 0.1373, 0.7066, 0.3504], ["H", "2i", 0.1915, 0.7135, 1.0102], ["H", "2i", 0.1947, 0.9287, 0.0266], ["H", "2i", 0.2169, 0.8444, 0.7306], ["H", "2i", 0.2558, 0.2313, 0.0937], ["H", "2i", 0.2483, 0.2625, 0.6603], ["H", "2i", 0.3364, 0.1713, 0.3884], ["H", "2i", 0.3313, 0.899, 0.3195], ["H", "2i", 0.4131, 0.7378, 0.0409], ["H", "2i", 0.3929, 0.5147, 0.7419], ["H", "2i", 0.3879, 1.0187, 0.7789], ["H", "2i", 0.3923, 0.4543, 0.221], ["H", "2i", 0.4776, 0.3955, 0.4142], ["O", "2i", 0.2097, 0.2209, 0.4708], ["O", "2i", 0.2836, 0.2499, 0.7732], ["O", "2i", 0.4685, 0.8925, 0.7519]], "relaxed_in": "r²SCAN+rVV10", "starting_structure": "a measured one from the Crystallography Open Database"}, "values": {"band_gap_eV": 4.58, "gap_type": "indirect", "valence_top_at": "Γ", "conduction_bottom_at": "zone-boundary point k = (0.5, 0.5, 0.5)", "least_direct_gap_eV": 4.62, "least_direct_gap_at": "zone-boundary point k = (0.5, 0.5, 0.5)", "band_gap_with_spin_orbit_eV": 4.58}, "ground_state": {"method": "r²SCAN+rVV10", "program": "dft", "energy_above_hull_meV_per_atom": 132, "band_gap_eV": 3.72, "magnetic_order": "none"}, "notes_on_the_results": {"notes": ["Spin–orbit coupling doesn't change the gap in r²SCAN on this structure, and so is taken not to change HSE06's."]}, "run_times": {"this_property": ["HSE06 single point with band energies (52 atoms, 18 k-points, bands at 7 k-points): 44 s on 16 vCPUs (Intel Xeon).", "r²SCAN single point, 2 runs (52 atoms): 3 s (3×3×3 k-mesh) and 17 s (100 k-points) on 16 vCPUs.", "r²SCAN single point with band energies, 3 runs (52 atoms, 3×3×3 k-mesh): from 4 s (bands at 15 k-points) to 15 s (bands at 59 k-points) on 16 vCPUs, summing to 29 s.", "r²SCAN+SOC single point with band energies (52 atoms, 3×3×3 k-mesh, with a search for the band edges over many further k-points): 36 s on 16 vCPUs (Intel Xeon).", "Together these used 34 vCPU-minutes.", "Of these, the runs added for a study of the band edges with spin–orbit coupling (methods run: r²SCAN, r²SCAN+SOC) used 23 vCPU-minutes.", "A calculation may also rest on runs that weren't added for it."]}}